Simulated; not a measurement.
{"formula": "BaPd2InAl", "space_group": "P4/nmm", "property": "optical response and colour of a metal", "method": {"name": "r²SCAN", "program": "dft", "known_error": "In our tests on 21 metals, its reflectance near 633 nm missed the measured one by 4 percentage points in the median, but by 19 to 28 in copper, TiN and AuAl₂, and in an earlier test by 38 in VN."}, "notes": ["The spectrum is that of independent particles, without local fields or spin–orbit coupling. The free electrons' damping isn't calculated, but taken as 0.1 eV. The transitions between bands are smeared by 0.1 eV, and their lifetimes, which would smooth peaks and dips, are left out.", "A reflectance is a flat surface's at normal incidence, and the colour is that of its mirror reflection in daylight. They and ε are means over polarisations. The film is free-standing and has that mean ε, and the sunlight is AM1.5G. The sphere is far smaller than the wavelength, and a value for a range is a mean over photon energy.", "The lowest plasmon is taken as the first energy at which ε₁ rises through zero with an ε₂ under 2, or under 5 if that zero is sharp. The strongest peak of energy loss can lie far higher. Over 8 eV ε₁ often grazes zero, so the plasmon can be many eV wide, and another zero could have counted. Its energy hasn't been tested against measurement."], "values": {"unscreened_plasma_energy_of_free_electrons_eV": 4.76, "least_unscreened_plasma_energy_over_polarisations_eV": 3.25, "polarisation_of_plasmon_and_onset": "across c", "lowest_plasmon_eV": 10.67, "interband_onset_eV": null, "reflectance_percent": {"450 nm": 49, "550 nm": 70, "633 nm": 71, "650 nm": 71}, "permittivity_at_633_nm": {"ε1": -13, "ε2": 12}, "interband_ε2": {"0.5 eV": 74, "0.75 eV": 43, "1 eV": 34, "1.25 eV": 27, "1.5 eV": 24, "2 eV": 11, "3 eV": 5.4, "5 eV": 4.7}, "plasmonic_quality_−ε1/ε2_at_633_nm": 1.0, "colour_CIELAB": {"L*": 86, "a*": -4, "b*": 16, "C*": 17}, "sunlight_absorbed_by_an_opaque_piece_percent": 31, "daylight_through_a_10_nm_film_percent": 41, "width_of_hyperbolic_range_eV": 0.0, "absorption_of_a_small_sphere_in_water_um2_per_um3": {"400 to 700 nm": 34, "700 to 1350 nm": 4.4}, "mean_interband_ε2_from_800_to_2500_nm": 36}, "structure": {"origin_choice": 2, "cell": {"a": 4.636, "c": 10.638}, "sites": [["Ba", "2c", 0.25, 0.25, 0.2362], ["Pd", "2a", 0.75, 0.25, 0], ["Pd", "2c", 0.25, 0.25, 0.6496], ["In", "2b", 0.75, 0.25, 0.5], ["Al", "2c", 0.25, 0.25, 0.8966]], "relaxed_in": "r²SCAN", "starting_structure": "a calculated one from the Open Quantum Materials Database"}, "ground_state": {"method": "r²SCAN", "program": "dft", "energy_above_hull_meV_per_atom": 80, "magnetic_order": "none"}, "notes_on_the_results": {"notes": ["The free electrons' plasma energy is 4.76 eV (5.4 across c and 3.2 along c). The plasmon is given for light polarised across c, where the crystal conducts best. That polarisation's ε₁ first rises through zero at 5.86 eV, but with an ε₂ of 3.5 that is too damped to count as a plasmon. With such a loss a zero counts only if its width is under a fifth of its energy, and this one's width is 3.05 eV. The lowest zero that is sharp, or has little loss, is the plasmon at 10.67 eV.", "Up to 8 eV, the mean ε₂ of the transitions between bands has a local peak of 5.9 at 3.6 eV. For light polarised across c, the ε₂ of the transitions between bands is already over 1 at 0.3 eV, the lowest energy that is looked at, so no onset is given. A clear window, in which it stays under 1 just above the plasmon, is looked for only where the plasmon lies under 5 eV.", "Between 0.5 and 5 eV, a small sphere of it in water absorbs with its most prominent peak at 2.72 eV, where its cross-section for each volume is 59 μm² per μm³ and ε is −2.0 + 4.1i for the polarisation that absorbs most. By 5 eV that cross-section has risen further, to 75. The sphere's plasmon needs ε₁ near −3.5 and a small ε₂.", "From 3.14 eV to 4.27 eV, ε₁ is negative for one polarisation and positive for another, and that is the widest of several such stretches. But to count as hyperbolic it has to be larger in size than ε₂ in both, and no such range is 0.05 eV wide. Within that stretch it comes nearest at 3.56 eV, where ε is −1.2 + 5.7i across c and 1.4 + 6.3i along c."]}, "run_times": {"this_property": ["r²SCAN single point with independent-particle optics (10 atoms, 256 k-points, 128-point k-mesh for the optics, 161 bands, k·p interpolation between the k-points): 2.4 min on 4 vCPUs (Intel Xeon)."]}}